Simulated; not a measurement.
{"formula": "Cu3Se2Cl2", "space_group": "P2/m", "property": "orbital make-up of the electronic states", "method": {"name": "r²SCAN, with Löwdin's projections of the states", "program": "our DFT code", "known_error": "In our tests on 61 crystals, our DFT code and VASP agreed within 0.05 eV on a centre and 1 point on a share nine times in ten, but another choice of orbitals often changes a share by 10 to 60% of itself, and typically moves a centre by 0.1 eV, or by 0.3 for an early metal's d and 0.7 for a metal's p."}, "notes": ["Our DFT code projects the states on free atoms' orbitals, made orthogonal by Löwdin's method, and our own script averages over energy, so counts and shares are approximate.", "A shell's centre is the mean energy of the middle 80% of its filled states, over all its element's atoms, and its marks are the means around their 10% and 90% points. Its count includes its share of the bonds, so a formally empty shell has one too.", "Energies are from the Fermi level, and states are counted down to −12 eV, or −17 for Se 4p and Cl 3p. A shell may have gaps between its marks, so its centre is a mean and needn't be a level. Weight in a distant band can pull a mark far out, and the centre too.", "Densities of states are of both spins, and are converged to about 5%, except beside narrow peaks and in dips. Those at the Fermi level are averaged over about 0.1 eV, so beside a steep edge they take in its tail.", "The rest of the states lies in shells that aren't named, such as most elements' outer s, or in no orbital, as between the atoms. Most metals' empty p shells aren't projected on, so their neighbours' counts and shares take in part of that weight.", "These states are calculated without spin–orbit coupling, which would split Se 4p.", "The remaining notes are on the crystal's structure and ground state.", "r²SCAN binds monovalent Cu in halides too weakly against divalent Cu and the metal, by 0.3 to 0.5 eV for each Cu atom in our tests against measurement. So it makes the real CuCl, CuBr and CuI unstable, and halides with less Cu too stable."], "caution": "The crystal's structure or ground state is in some doubt; see the notes after the results.", "structure": {"cell": {"a": 6.032, "b": 3.833, "c": 6.525, "beta": 111.77}, "sites": [["Cu", "1a", 0, 0, 0], ["Cu", "2n", 0.3612, 0.5, 0.6617], ["Se", "2m", 0.3133, 0, 0.848], ["Cl", "2n", 0.2145, 0.5, 0.2835]], "relaxed_in": "r²SCAN", "starting_structure": "a calculated one from the Alexandria database"}, "values": {"filled_shells": {"Cu 3d": {"electrons_per_atom": 9.7, "centre_eV": -1.85, "lower_mark_eV": -3.7, "upper_mark_eV": -0.9}, "Se 4p": {"electrons_per_atom": 4.4, "centre_eV": -4.0, "lower_mark_eV": -6.1, "upper_mark_eV": -0.8}, "Cl 3p": {"electrons_per_atom": 5.6, "centre_eV": -4.3, "lower_mark_eV": -5.9, "upper_mark_eV": -1.3}}, "states_at_the_fermi_level_per_eV_per_atom": 0.38, "mean_states_per_eV_per_atom_in_ranges_from_the_fermi_level": {"−1.5 to 0 eV": 1.12, "−0.3 to 0 eV": 0.54, "0 to 0.3 eV": 0.31, "0 to 1.5 eV": 0.12}, "shares_at_the_fermi_level_percent": {"Cu 3d": 48, "Se 4p": 32, "Cl 3p": 13, "the rest": 7}, "states_at_the_fermi_level_per_eV_per_atom_of_its_element": {"Cu 3d": 0.44, "Se 4p": 0.43, "Cl 3p": 0.18}}, "ground_state": {"method": "r²SCAN", "program": "our DFT code", "energy_above_hull_meV_per_atom": 29, "magnetic_order": "ferromagnetic", "kind_of_order_is_decided_in_this_method": false}, "notes_on_the_results": {"notes": ["Within 1.5 eV of the Fermi level the density of states, per eV and atom and averaged over about 0.1 eV, is highest (2.57) at the lower end of that range. Unaveraged, it is under 0.002, as in a gap or a very light band, from about +0.73 to +1.13 eV.", "The remaining notes are on the crystal's structure and ground state.", "The crystal's relaxation began in space group P-1 with 7 atoms in the primitive cell, and ended within 0.03 Å of the higher symmetry of space group P2/m.", "The magnetic order is undecided, since the lowest states are too close to rank with confidence. DFT often gives a metal weak moments that the real one lacks, so this one's may not be real."]}, "run_times": {"this_property": ["Our DFT code, r²SCAN single point with density of states (7 atoms, 378 k-points, 2,244-point k-mesh for the density of states, spin-polarised): 3.7 min on 16 vCPUs (Intel Xeon)."]}}